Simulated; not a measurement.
{"formula": "RuSb2", "space_group": "Pnnm", "property": "an insulator's quasiparticle gap, as photoemission measures it", "method": {"name": "a repeat of G₀W₀, starting from the crystal as relaxed in r²SCAN", "program": "VASP 6.6.1", "settings": {"start": "r²SCAN"}, "as_run": ["G₀W₀ was repeated only on a coarser k-mesh and with the smaller bases, with no estimate of the repeat's own error. The corrections for finer meshes and for the largest basis are our DFT code's in both results, and are unchecked."], "by_quantity": ["band gap, least direct gap: G₀W₀ from r²SCAN"], "the_first_calculation_in_general": "One step of many-body perturbation theory corrects a starting functional's band edges for screened exchange and correlation. Excitons, phonons and spin–orbit coupling, which usually lower absorption edges, are left out. Started from r²SCAN it averaged 0.1 eV above 24 simple solids' measured gaps, and started from HSE06 0.3, scattering by 0.2. From r²SCAN, shallow filled d levels left gaps too narrow, by 1.4 eV in CuCl and 0.5 in ZnO, probably partly because our basis is incomplete. Our DFT code calculates the quasiparticle levels. Our own scripts extrapolate them in plane waves and k-points, interpolate the corrections onto the crystal's denser bands, and for heavy atoms may estimate spin–orbit coupling from its effect in r²SCAN."}, "caution": "Some of these results are doubtful; see the notes after them.", "values": {"band_gap_by_G₀W₀_from_r²SCAN_in_eV": 0.53, "least_direct_gap_by_G₀W₀_from_r²SCAN_in_eV": 0.91, "excess_of_the_least_direct_gap_over_the_band_gap_by_G₀W₀_from_r²SCAN_in_eV": 0.38}, "structure": {"cell": {"a": 5.979, "b": 6.714, "c": 3.214}, "sites": [["Ru", "2a", 0, 0, 0], ["Sb", "4g", 0.1825, 0.3588, 0]], "relaxed_in": "r²SCAN", "starting_structure": "a measured one from the Crystallography Open Database"}, "notes_on_the_results": {"notes": ["VASP repeated G₀W₀ from r²SCAN on the ground state's structure, with its own PAW files, on 6 k-points. A band edge lies off that mesh, so the two codes are taken to differ there as they do on it. VASP also repeated the runs that extrapolate the basis, up to a cutoff of 165 eV in the screening, on a coarse mesh. The corrections for finer meshes and higher cutoffs are our DFT code's.", "Band gap by G₀W₀: 0.53 eV with VASP's runs in place of those of our DFT code, against 0.46 from our DFT code alone. The least direct gap is 0.91 eV, against 0.87.", "G₀W₀ was repeated only on a coarser k-mesh and with the smaller bases, with no estimate of the repeat's own error. The corrections for finer meshes and for the largest basis are our DFT code's in both results, and are unchecked."]}, "run_times": {"this_calculation": ["VASP, G₀W₀@r²SCAN quasiparticle energies with their ground state, 3 runs (6 atoms, 6 k-points): from 93 s (352 bands, 100 eV screening cutoff) to 2.5 min (688 bands, 165 eV screening cutoff) on 16 vCPUs, summing to 5.9 min."]}}